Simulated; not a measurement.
{"film": "amorphous ZnSnO₃", "guest": "Ir", "method": "Plane-wave PAW DFT in our DFT code, at Γ, in fixed periodic cells with one added atom of the guest. Many starts were proposed by a learned potential, and r²SCAN found every structure here, with a cutoff of 330 eV, coarse grids and a held total spin. Energies are single points at those structures, with a free spin and the program's search for lower electronic states, in r²SCAN, r²SCAN+rVV10 and PBEsol at 570 eV, and in HSE06 and DD-PBE0 at 510 eV. (The cutoffs are smooth, and the program's warnings quote their upper ends, 10% higher.) Another method may prefer another site, spin or path than r²SCAN's. DD-PBE0 is PBE0 with 1/ε∞ of exact exchange, here 0.24. A full shell with a wide gap was tested for a magnetic state only in r²SCAN. There is no spin–orbit coupling, and no thermal or zero-point term. A cell's highest filled and lowest empty Kohn–Sham levels are given where they lie at the guest, shifted for its images, which can put them outside the gap.", "cells": "The film is modelled by 6 periodic cells, with no surface, which were chosen from 8 for a low energy and a wide gap. First the learned potential PET-MAD-S 1.6 quenched them from the melt at a median rate of about 60 K/ps, with springs to keep hot anions from pairing. r²SCAN, in an earlier build of our DFT code, then aged each by keeping whichever of over 100 local disturbances lowered it, and r²SCAN+rVV10 relaxed it to zero stress. This record uses 2 of them.", "check_against_measurements": "We found no measured energy of solution or charge level to check these against. Ten ions' bonds in silica, two silicate glasses and As₂Se₃ were a mean of 3.7% from those in X-ray absorption, and mostly too long, which missed our mark of 3%. The measured ions have compensating charges nearby, which these lack, and six are in a glass of another composition.", "known_errors": "Cells scatter by a median 0.14 eV, and in 10 trials another seed's first search moved the stablest energy by a mean of 0.15 eV (each about 6% of a typical one), and at worst by 0.65 eV. In cells four times as large, 9 energies at charge +1 moved by a mean of 0.02 eV (about 1%), 16 at +2 by 0.10 eV (2%), and 10 at higher charges by 0.25 eV (5%), and at worst by 0.53 eV. About a tenth of charged sites have a potential that is centred away from the guest, and can be further off. VASP's r²SCAN, at the same structures, differed from 21 energies of solution by a mean of 0.04 eV (1.5%). A search twice as hard found a site over 0.1 eV lower for 16 of 81 charges, and ended that much higher for 3. Real films have rarer and deeper sites, and other defects, than a few small cells do, and their density may differ.", "film_alone": {"atoms_in_a_cell": {"O": 63, "Sn": 21, "Zn": 21}, "density_g_per_cm3": 6.42, "r²SCAN_permittivity_at_Γ_as_a_median_of_three_cells": {"static": 15.03, "optical": 4.12}, "gap_at_Γ_eV": {"r²SCAN": 1.27, "r²SCAN+rVV10": 1.23, "PBEsol": 0.72, "HSE06": 2.41, "DD-PBE0": 3.04}}, "definitions": "An energy of solution is that of moving one atom from its own crystal (fcc Ir, relaxed in each semilocal method on a dense mesh), or from the vacuum, to the lowest site found in a cell. Any electrons go to or from the middle of that method's gap. A real contact sets another Fermi level, and each eV higher adds the charge × 1 eV, so a negative energy needn't mean that the metal dissolves. A charge is the whole cell's, and needn't be the guest's oxidation state. Its images are corrected by Kumagai and Oba's scheme. Charges from −1 to +3 were tried. A learned potential relaxed over 100 starts in a cell, in its voids and its bonds, and at each charge r²SCAN relaxed the lowest few and some others. In cell 1 r²SCAN also started from low sites found there for Al and Co. In cell 2 r²SCAN also started from low sites found there for Co and Al. The guest replaces no atom, so a slow reaction with the film could end lower. A charge has values only if r²SCAN leaves no loose electron, hole or spin in the film in at least half of the cells, though the film's own bonds may take up or give a pair of electrons. A level under 0 or over the gap lies in a band. Two of the film's atoms count as bonded up to 0.33 Å over their covalent radii's sum, unless both are Si, Ge, B or P and they share two or more N, O or C neighbours. A bond is listed as broken or made only if their distance also changes by over 0.5 Å, and a metal's contacts with metals, Si or Ge aren't listed.", "stablest_charge_at_mid-gap": {"r²SCAN": "+3", "r²SCAN+rVV10": "+3", "PBEsol": "+3", "HSE06": "+3", "DD-PBE0": "+3"}, "references'_moments_μB": {"the_free_atom": 3.0}, "mean_charge_levels_over_the_valence_edge_eV": {"r²SCAN": {"+3/−1": 1.38}, "r²SCAN+rVV10": {"+3/−1": 1.36}, "PBEsol": {"+3/−1": 1.08}, "HSE06": {"+3/−1": 2.37}, "DD-PBE0": {"+3/−1": 2.7}}, "methods_agree_on": {"the_stablest_charge": true, "the_sign_from_its_crystal": true, "the_sign_from_the_free_atom": true}, "by_charge": {"−1": {"mean_from_its_crystal_eV": {"r²SCAN": 3.57, "r²SCAN+rVV10": 3.43, "PBEsol": 3.12}, "mean_from_the_free_atom_eV": {"r²SCAN": -3.54, "r²SCAN+rVV10": -4.15, "PBEsol": -5.25, "HSE06": -2.27, "DD-PBE0": -2.27}, "r²SCAN_lowest_sites": {"cell 1": {"charge_correction_in_that_eV": 0.1, "film's_bonds_changed": {"broken": {"Zn–O": 2, "Sn–O": 3}, "made": {"Zn–O": 3, "Sn–O": 1}}, "neighbours_Å": "O 2.03, O 2.11, O 2.20, O 2.45, Sn 2.52, Sn 2.53", "guest's_Bader_charge_e": 0.26, "cell's_moment_μB": 0, "highest_filled_level": {"over_the_film's_valence_edge_eV": 1.32, "share_on_the_guest": 0.55}}, "cell 2": {"from_its_crystal_eV": 3.52, "charge_correction_in_that_eV": 0.05, "film's_bonds_changed": {"broken": {"Sn–O": 1, "Zn–O": 1}, "made": {"Zn–O": 2}}, "neighbours_Å": "O 2.03, O 2.04, O 2.08, Sn 2.49, O 2.65, Zn 2.94", "guest's_Bader_charge_e": 0.55, "cell's_moment_μB": 0, "lowest_empty_level": {"over_the_film's_valence_edge_eV": 2.85, "share_on_the_guest": 0.36}, "atoms_within_3.6_Å_of_the_guest_xyz": "O 0.55 -1.87 0.56; O 0.11 0.62 1.94; O -0.60 1.96 -0.40; Sn 2.43 0.54 -0.01; Zn 0.59 -2.17 -1.33; O -2.15 -1.48 -0.44; O -0.26 -0.79 -2.54; Zn -1.21 2.10 1.55; Zn -2.17 -0.23 -1.97; Zn 1.10 0.62 -2.96; Zn 0.94 2.97 -1.07; O 2.26 1.78 -1.71; O -2.88 0.99 1.43; O 2.57 2.07 1.18; O 3.04 -0.67 1.64; Zn -3.10 -1.11 1.26"}}}}, "charges_with_no_value": {"0": "In r²SCAN an electron lies in the film, away from the guest, in most or all of the cells.", "+1": "In r²SCAN an electron lies in the film, away from the guest, in most or all of the cells.", "+2": "In r²SCAN an electron lies in the film, away from the guest, in most or all of the cells."}, "doubts": ["Some of these results are doubtful; see the notes after them."], "notes_on_the_results": {"doubts": ["At charge −1 in cell 2, in r²SCAN, r²SCAN+rVV10, HSE06 and DD-PBE0, an electron lies in the film, away from the guest.", "At charge −1 in cell 2, the program questions the state or energy in HSE06 and DD-PBE0 (gap_may_close).", "At charge +3 in cell 2, the state in PBEsol has opposite spins on different atoms, but the structure was found without spin.", "At charge +3 in cell 2, the program questions the state or energy in PBEsol (changed_orbitals)."]}, "run_times": ["the guest's starting places, by geometry alone, 2 runs: 4 to 11 s each on 4 vCPUs (AMD EPYC 9755, Intel Xeon).", "relaxations with a learned potential, and not DFT, 20 runs (106 atoms): 5 to 22 s each on one shared H100.", "relaxations at each charge, in r²SCAN at the searches' cutoff, in our DFT code, 2 runs (106 atoms): 174 to 338 s each on one H100.", "relaxations at each charge, in r²SCAN at the searches' cutoff, in our DFT code, 8 runs (106 atoms): 170 to 1,520 s each on 4 vCPUs (AMD EPYC, AMD EPYC 9755, Intel Xeon).", "single points in r²SCAN, then r²SCAN+rVV10, then PBEsol, with the search for lower states, in our DFT code, 8 runs (105 to 106 atoms): 123 to 409 s each on 8 vCPUs (AMD EPYC, AMD EPYC 9755, Intel Xeon 6975P-C).", "single points in HSE06, then DD-PBE0, with the search for lower states, in our DFT code, 2 runs (105 atoms): 32 to 37 s each on one H200.", "relaxations of the film with the guest taken out, in r²SCAN at the searches' cutoff, in our DFT code, 2 runs (105 atoms): 275 to 701 s each on 4 vCPUs (AMD EPYC 9755).", "single points in r²SCAN, with the search for lower states, in our DFT code, 2 runs (105 atoms): 92 to 116 s each on 8 vCPUs (AMD EPYC 9755).", "single points in HSE06, then DD-PBE0, with the search for lower states, in our DFT code, 6 runs (106 atoms): 30 to 43 s each on one H100.", "the free atom in r²SCAN, in our DFT code (1 atoms): 272 s on 8 vCPUs (AMD EPYC).", "the free atom in r²SCAN+rVV10, in our DFT code (1 atoms): 353 s on 8 vCPUs (AMD EPYC).", "the free atom in PBEsol, in our DFT code (1 atoms): 389 s on 8 vCPUs (AMD EPYC).", "the free atom in HSE06, in our DFT code (1 atoms): 138 s on 8 vCPUs (AMD EPYC).", "the free atom in DD-PBE0, in our DFT code (1 atoms): 143 s on 8 vCPUs (AMD EPYC).", "the guest's own crystal, relaxed in r²SCAN, in our DFT code (1 atoms): 13 s on 8 vCPUs (AMD EPYC).", "the guest's own crystal, relaxed in r²SCAN+rVV10, in our DFT code (1 atoms): 15 s on 8 vCPUs (AMD EPYC).", "the guest's own crystal, relaxed in PBEsol, in our DFT code (1 atoms): 10 s on 8 vCPUs (AMD EPYC)."]}